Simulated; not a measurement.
{"formula": "Cs6Cr2O7", "space_group": "P2_1/c", "property": "phonon spectrum", "method": {"name": "harmonic phonons by finite displacements in r²SCAN+U", "program": "The DFT code for the forces and phonopy 4.13 for the interpolation, with our own scripts for the force constants and sums", "known_error": "In our tests of r²SCAN on magnetic insulators, mostly with a U, the highest optical frequency at Γ, without any longitudinal shift, was typically 1% from the measured one and at worst 35% (17 crystals), and the entropy, which lacks the spins' part, up to 22% too low (4)."}, "notes": ["The force constants are from frozen waves at 8 distinct wavevectors, on a superlattice that is at least 14 Å across.", "The LO–TO splitting is from Born charges and ε∞ found by perturbation theory with PBEsol+U, on the crystal as relaxed in PBEsol+U, with a U of 2.8 eV on Cr, so the longitudinal modes and the highest frequency are less sure than the rest.", "The optical frequencies at Γ are without the shift of the longitudinal modes.", "The sums over the modes are given whether or not the crystal survives to each temperature, and leave out anharmonicity, thermal expansion and the spins' part.", "An instability between the calculated wavevectors could be missed, as could a weak one to a uniform strain.", "The Debye temperature is that of a Debye spectrum with the same mean frequency, and can lie far from the usual one, which rests on the sound waves.", "The dispersion's lines are in the reciprocal axes of the conventional cell, and run from Γ up to the wave that doubles the primitive cell. A point with * is interpolated, which is least sure for the lowest branches, and can make a real mode imaginary. At ζ = 0 the longitudinal modes have their shift for that direction.", "Wavevectors q are in the reciprocal axes of the conventional cell.", "The remaining notes are on the crystal's structure and ground state.", "In our tests on oxides, the gap in r²SCAN with a U missed measured ones by 0.5 eV on average, and was about as often too wide as too narrow.", "r²SCAN+U can choose the wrong magnetic order, or give one to a crystal that really has none."], "values": {"has_imaginary_modes": false, "highest_frequency_cm-1": 792, "optical_frequencies_at_gamma_cm-1": [31, 38, 39, 40, 43, 43, 45, 45, 53, 54, 54, 57, 58, 59, 61, 61, 61, 66, 67, 67, 68, 70, 73, 74, 75, 78, 78, 80, 87, 88, 88, 89, 90, 92, 100, 102, 106, 106, 107, 113, 114, 121, 123, 125, 129, 133, 134, 148, 158, 161, 161, 191, 199, 204, 213, 213, 234, 251, 251, 263, 267, 298, 301, 302, 305, 317, 320, 322, 326, 337, 339, 384, 399, 659, 661, 662, 662, 663, 668, 673, 675, 682, 712, 748, 748, 786, 786], "highest_longitudinal_frequency_at_gamma_cm-1": 792, "frequencies_at_zone_boundary_cm-1": {"q = (0, 0, 1/2)": [24, 24, 29, 29, 39, 39, 43, 43, 46, 46, 47, 47, 51, 51, 55, 55, 61, 61, 64, 64, 66, 66, 69, 69, 71, 71, 72, 72, 78, 78, 83, 83, 87, 87, 91, 91, 94, 94, 102, 102, 113, 113, 116, 116, 124, 124, 131, 131, 137, 137, 152, 152, 165, 165, 198, 198, 213, 213, 218, 218, 252, 252, 266, 266, 302, 302, 312, 312, 316, 316, 328, 328, 333, 333, 393, 393, 662, 662, 664, 664, 666, 666, 670, 670, 728, 728, 748, 748, 789, 789], "q = (0, 1/2, 0)": [27, 27, 28, 28, 38, 38, 40, 40, 46, 46, 49, 49, 52, 52, 53, 53, 58, 58, 63, 63, 67, 67, 69, 69, 72, 72, 75, 75, 78, 78, 79, 79, 86, 86, 91, 91, 95, 95, 101, 101, 106, 106, 121, 121, 123, 123, 126, 126, 146, 146, 152, 152, 167, 167, 198, 198, 210, 210, 219, 219, 253, 253, 264, 264, 304, 304, 313, 313, 316, 316, 328, 328, 335, 335, 394, 394, 660, 660, 665, 665, 666, 666, 678, 678, 718, 718, 748, 748, 789, 789], "q = (0, 1/2, 1/2)": [30, 30, 34, 34, 36, 36, 39, 39, 46, 46, 50, 50, 53, 53, 54, 54, 56, 56, 62, 62, 64, 64, 70, 70, 70, 70, 79, 79, 80, 80, 81, 81, 87, 87, 88, 88, 92, 92, 100, 100, 108, 108, 120, 120, 125, 125, 127, 127, 141, 141, 152, 152, 165, 165, 198, 198, 210, 210, 228, 228, 249, 249, 265, 265, 300, 300, 309, 309, 319, 319, 328, 328, 332, 332, 397, 397, 660, 660, 662, 662, 666, 666, 670, 670, 727, 727, 748, 748, 788, 788], "q = (1/2, 0, 1/2)": [30, 30, 36, 36, 39, 39, 46, 46, 49, 49, 51, 51, 53, 53, 60, 60, 62, 62, 64, 64, 65, 65, 67, 67, 69, 69, 72, 72, 78, 78, 82, 82, 84, 84, 86, 86, 92, 92, 102, 102, 110, 110, 113, 113, 125, 125, 127, 127, 147, 147, 153, 153, 162, 162, 195, 195, 212, 212, 213, 213, 265, 265, 267, 267, 297, 297, 309, 309, 315, 315, 322, 322, 334, 334, 389, 389, 661, 661, 669, 669, 677, 677, 682, 682, 712, 712, 748, 748, 785, 785], "q = (1/2, 1/2, 1/2)": [31, 31, 38, 38, 38, 38, 43, 43, 46, 46, 51, 51, 55, 55, 56, 56, 61, 61, 65, 65, 66, 66, 69, 69, 72, 72, 73, 73, 77, 77, 81, 81, 87, 87, 89, 89, 90, 90, 103, 103, 107, 107, 116, 116, 124, 124, 126, 126, 141, 141, 153, 153, 162, 162, 196, 196, 210, 210, 219, 219, 262, 262, 266, 266, 300, 300, 311, 311, 313, 313, 322, 322, 333, 333, 390, 390, 665, 665, 670, 670, 676, 676, 689, 689, 702, 702, 748, 748, 786, 786], "q = (1/2, 0, 0)": [33, 35, 37, 38, 39, 42, 42, 45, 46, 46, 51, 51, 52, 54, 55, 58, 59, 61, 61, 62, 65, 67, 69, 71, 71, 72, 76, 77, 78, 78, 81, 81, 81, 88, 88, 89, 90, 94, 98, 100, 107, 109, 112, 117, 125, 127, 127, 132, 133, 143, 150, 156, 156, 167, 192, 197, 210, 214, 215, 221, 255, 257, 271, 272, 301, 301, 308, 309, 314, 316, 318, 327, 332, 333, 388, 390, 662, 663, 664, 670, 673, 676, 678, 688, 710, 718, 747, 749, 784, 787], "q = (1/2, 1/2, 0)": [36, 36, 40, 40, 42, 42, 46, 46, 47, 47, 48, 48, 53, 53, 55, 55, 59, 59, 62, 62, 65, 65, 67, 67, 72, 72, 74, 74, 79, 79, 80, 80, 87, 87, 88, 88, 93, 93, 103, 103, 109, 109, 116, 116, 126, 126, 127, 127, 135, 135, 152, 152, 161, 161, 199, 199, 211, 211, 217, 217, 264, 264, 266, 266, 295, 295, 307, 307, 317, 317, 323, 323, 332, 332, 390, 390, 663, 663, 664, 664, 678, 678, 690, 690, 707, 707, 748, 748, 785, 785]}, "dispersion_cm-1": {"(ζ, 0, 0)": {"ζ = 0": [0, 0, 0, 31, 38, 39, 40, 43, 43, 45, 45, 53, 54, 54, 57, 57, 59, 61, 61, 61, 66, 67, 68, 69, 70, 73, 74, 75, 78, 78, 80, 87, 88, 88, 89, 92, 94, 100, 102, 106, 106, 107, 113, 114, 123, 125, 129, 132, 133, 148, 158, 158, 161, 167, 191, 199, 204, 213, 213, 234, 251, 252, 263, 269, 301, 301, 305, 307, 320, 320, 322, 326, 339, 342, 384, 399, 659, 661, 662, 663, 667, 668, 674, 682, 712, 729, 748, 748, 786, 791], "ζ = 1/4*": [18, 23, 33, 35, 37, 40, 42, 45, 46, 48, 49, 50, 50, 55, 55, 58, 59, 60, 62, 62, 64, 65, 68, 71, 72, 73, 75, 75, 77, 79, 80, 82, 84, 88, 90, 91, 92, 95, 101, 102, 108, 110, 112, 116, 125, 126, 127, 128, 131, 148, 154, 157, 160, 164, 197, 198, 208, 212, 214, 220, 256, 258, 267, 268, 299, 304, 306, 310, 314, 317, 323, 327, 335, 335, 387, 394, 662, 662, 663, 665, 670, 673, 677, 681, 714, 721, 747, 749, 785, 789], "ζ = 1/2": [33, 35, 37, 38, 39, 42, 42, 45, 46, 46, 51, 51, 52, 54, 55, 58, 59, 61, 61, 62, 65, 67, 69, 71, 71, 72, 76, 77, 78, 78, 81, 81, 81, 88, 88, 89, 90, 94, 98, 100, 107, 109, 112, 117, 125, 127, 127, 132, 133, 143, 150, 156, 156, 167, 192, 197, 210, 214, 215, 221, 255, 257, 271, 272, 301, 301, 308, 309, 314, 316, 318, 327, 332, 333, 388, 390, 662, 663, 664, 670, 673, 676, 678, 688, 710, 718, 747, 749, 784, 787]}, "(0, ζ, 0)": {"ζ = 0": [0, 0, 0, 32, 38, 39, 40, 43, 43, 45, 45, 53, 54, 54, 57, 57, 59, 61, 61, 61, 66, 67, 67, 68, 70, 73, 74, 76, 78, 78, 80, 87, 88, 88, 89, 90, 92, 100, 102, 106, 106, 107, 114, 121, 123, 123, 129, 131, 134, 148, 150, 158, 161, 176, 191, 199, 204, 213, 213, 234, 251, 252, 264, 267, 299, 301, 305, 317, 317, 322, 323, 326, 337, 340, 384, 399, 659, 662, 662, 663, 667, 673, 675, 681, 712, 717, 748, 748, 786, 791], "ζ = 1/4*": [15, 16, 29, 33, 36, 38, 39, 40, 43, 45, 46, 50, 52, 54, 54, 56, 59, 59, 63, 65, 65, 68, 68, 70, 72, 74, 74, 75, 77, 77, 79, 84, 86, 87, 90, 92, 92, 97, 102, 103, 106, 106, 120, 121, 122, 123, 126, 129, 139, 149, 150, 156, 163, 173, 195, 199, 208, 212, 212, 230, 252, 252, 264, 266, 301, 303, 307, 316, 317, 320, 324, 328, 335, 338, 388, 398, 659, 662, 663, 664, 667, 670, 675, 680, 715, 718, 748, 748, 787, 790], "ζ = 1/2": [27, 27, 28, 28, 38, 38, 40, 40, 46, 46, 49, 49, 52, 52, 53, 53, 58, 58, 63, 63, 67, 67, 69, 69, 72, 72, 75, 75, 78, 78, 79, 79, 86, 86, 91, 91, 95, 95, 101, 101, 106, 106, 121, 121, 123, 123, 126, 126, 146, 146, 152, 152, 167, 167, 198, 198, 210, 210, 219, 219, 253, 253, 264, 264, 304, 304, 313, 313, 316, 316, 328, 328, 335, 335, 394, 394, 660, 660, 665, 665, 666, 666, 678, 678, 718, 718, 748, 748, 789, 789]}, "(0, 0, ζ)": {"ζ = 0": [0, 0, 0, 31, 38, 39, 40, 43, 43, 45, 47, 53, 54, 54, 57, 58, 59, 61, 61, 64, 66, 67, 68, 70, 71, 73, 74, 75, 78, 78, 80, 87, 88, 88, 89, 92, 95, 100, 102, 106, 107, 112, 113, 116, 123, 125, 129, 133, 134, 141, 148, 158, 161, 172, 191, 199, 204, 213, 213, 234, 251, 251, 263, 270, 301, 301, 305, 310, 320, 321, 322, 326, 337, 339, 384, 399, 659, 661, 662, 663, 663, 668, 675, 682, 712, 732, 748, 748, 786, 791], "ζ = 1/4*": [13, 16, 26, 34, 35, 36, 41, 43, 44, 46, 47, 49, 52, 54, 56, 57, 60, 62, 62, 63, 66, 67, 70, 70, 71, 72, 73, 75, 77, 78, 81, 83, 88, 89, 90, 91, 94, 96, 101, 104, 111, 113, 115, 115, 123, 127, 128, 133, 134, 140, 149, 156, 163, 169, 195, 199, 207, 213, 213, 229, 251, 251, 264, 269, 301, 302, 308, 311, 318, 318, 326, 327, 334, 337, 387, 398, 660, 661, 662, 663, 664, 668, 673, 675, 719, 732, 748, 748, 787, 791], "ζ = 1/2": [24, 24, 29, 29, 39, 39, 43, 43, 46, 46, 47, 47, 51, 51, 55, 55, 61, 61, 64, 64, 66, 66, 69, 69, 71, 71, 72, 72, 78, 78, 83, 83, 87, 87, 91, 91, 94, 94, 102, 102, 113, 113, 116, 116, 124, 124, 131, 131, 137, 137, 152, 152, 165, 165, 198, 198, 213, 213, 218, 218, 252, 252, 266, 266, 302, 302, 312, 312, 316, 316, 328, 328, 333, 333, 393, 393, 662, 662, 664, 664, 666, 666, 670, 670, 728, 728, 748, 748, 789, 789]}}, "density_of_states": {"bin_width_cm-1": 40, "percent_of_modes": [6, 27, 15, 10, 4, 4, 4, 7, 5, 2, 0, 0, 0, 0, 0, 0, 8, 2, 3, 2]}, "mean_frequency_cm-1": 228, "mean_frequency_by_element_cm-1": {"Cs": 67, "Cr": 332, "O": 337}, "debye_temperature_of_the_mean_frequency_K": 438, "widest_gap_cm-1": 260, "branch_groups": [{"branches": 54, "range_cm-1": [0, 176], "kinetic_energy_percent": {"Cs": 66, "O": 26}}, {"branches": 6, "range_cm-1": [191, 234], "kinetic_energy_percent": {"O": 78, "Cr": 21}}, {"branches": 4, "range_cm-1": [249, 272], "kinetic_energy_percent": {"O": 96}}, {"branches": 10, "range_cm-1": [295, 342], "kinetic_energy_percent": {"O": 81, "Cr": 19}}, {"branches": 2, "range_cm-1": [384, 399], "kinetic_energy_percent": {"Cr": 69, "O": 31}}, {"branches": 10, "range_cm-1": [659, 735], "kinetic_energy_percent": {"O": 72, "Cr": 28}}, {"branches": 2, "range_cm-1": [747, 749], "kinetic_energy_percent": {"O": 91}}, {"branches": 2, "range_cm-1": [784, 792], "kinetic_energy_percent": {"O": 96}}], "zero_point_energy_meV_per_atom": 42.4, "vibrational_free_energy_meV_per_atom": {"50 K": 41, "100 K": 35, "200 K": 12, "298 K": -20, "600 K": -160, "1000 K": -403}, "vibrational_entropy_J_per_K_mol_atoms": {"50 K": 7.0, "100 K": 15.7, "200 K": 27.7, "298 K": 35.9, "600 K": 51.9, "1000 K": 64.2}, "isochoric_heat_capacity_J_per_K_mol_atoms": {"50 K": 9.9, "100 K": 15.1, "200 K": 19.5, "298 K": 21.5, "600 K": 23.8, "1000 K": 24.5}, "isochoric_specific_heat_at_298_K_J_per_g_K": 0.319, "mean_on_site_force_constant_N_per_m": {"Cs": 41, "Cr": 499, "O": 160}, "rms_displacement_along_one_axis_at_298_K_Å": {"Cs": 0.143, "Cr": 0.104, "O": 0.152}, "rms_displacement_along_one_axis_at_0_K_Å": {"Cs": 0.047, "Cr": 0.043, "O": 0.074}, "rms_displacement_by_axis_at_298_K_Å": {"Cs": {"a": 0.141, "b": 0.139, "c": 0.149}, "Cr": {"a": 0.112, "b": 0.097, "c": 0.112}, "O": {"a": 0.153, "b": 0.139, "c": 0.162}}}, "structure": {"cell": {"a": 7.238, "b": 9.807, "c": 12.167, "beta": 125.62}, "sites": [["Cs", "4e", 0.0993, 0.215, 0.2204], ["Cs", "4e", 0.2967, 0.5263, 0.0494], ["Cs", "4e", 0.4595, 0.145, 0.0846], ["Cr", "4e", 0.1719, 0.6331, 0.6274], ["O", "2a", 0, 0, 0], ["O", "4e", 0.0012, 0.7189, 0.0687], ["O", "4e", 0.2313, 0.5828, 0.7835], ["O", "4e", 0.4228, 0.6598, 0.6386]], "relaxed_in": "r²SCAN+U (U = 1 eV on Cr)", "starting_structure": "a calculated one from the Materials Project"}, "ground_state": {"method": "r²SCAN+U", "program": "dft", "energy_above_hull_meV_per_atom": 0, "magnetic_order": "antiferromagnetic"}, "notes_on_the_results": {"notes": ["The zone's boundary is listed only where a wave doubles the cell. The softest mode there has 83% of its kinetic energy on Cs, and moves the atoms mostly along a. Cs moves furthest.", "The forces are those of its calculated antiferromagnetic order at 0 K."]}, "run_times": {"this_property": ["r²SCAN+U single point, 213 runs (spin-polarised): from 51 s (30 atoms, 48 k-points) to 8.2 min (60 atoms, 24 k-points) on 16 vCPUs, summing to 12 h.", "PBEsol+U single point, 2 runs (30 atoms, 16 k-points, spin-polarised): 59 to 72 s each on 4 vCPUs (Intel Xeon).", "PBEsol+U single point (30 atoms, 54 k-points, spin-polarised): 35 s on 16 vCPUs (Intel Xeon).", "PBEsol+U search for the lowest filling of the orbitals (30 atoms, 4 k-points, spin-polarised, light settings): 2.0 min on 4 vCPUs (Intel Xeon).", "PBEsol+U relaxation (30 atoms, 16 k-points, spin-polarised, 5 steps): 21 s on 16 vCPUs (AMD EPYC).", "PBEsol+U single point with band energies, 2 runs (30 atoms, 54 k-points, spin-polarised): 1.9 min (bands at 60 k-points) and 1.9 min (bands at 26 k-points) on 16 vCPUs (Intel Xeon).", "PBEsol+U DFPT permittivity and Born charges with their ground state (30 atoms, 24 k-points, further k-points of its own for the field's response, spin-polarised): 1.9 min on 16 vCPUs (Intel Xeon).", "phonopy, phonon spectrum and thermal properties from given force constants (30 atoms): 15 s on 4 vCPUs (Intel Xeon).", "phonopy, phonon density of states from given force constants (30 atoms): 2 s on 4 vCPUs (Intel Xeon).", "phonopy, phonon dispersion from given force constants (30 atoms): 2 s on 4 vCPUs (Intel Xeon).", "Together these used 192 vCPU-hours."]}}